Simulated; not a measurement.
{"formula": "K3Y2SbTe6", "space_group": "C2/m", "property": "electric field gradients and quadrupole couplings", "method": {"name": "r²SCAN+rVV10", "program": "dft", "known_error": "In our tests on 74 crystals, 83 quadrupole couplings of various elements lay typically 10% from the measured ones, and within 25% four times in five, though small ones can be far off."}, "notes": ["The gradients are for atoms at rest. Vzz is the tensor's principal value of largest size. A coupling is the size of eQVzz/h, for the isotope's tabulated quadrupole moment Q (Stone, IAEA, INDC(NDS)-0833, 2021). A site's number counts its element's sites in the structure's order.", "Spin–orbit coupling is left out, which can move the gradients at and beside Sb and Te. In our tests it moved some heavy elements' by next to nothing, and Bi's in Bi₂Se₃ by over half.", "The remaining notes are on the crystal's structure and ground state.", "The gap in r²SCAN+rVV10 is typically 20 to 30% too narrow, by our tests.", "With spin–orbit coupling a gap in r²SCAN+rVV10 is usually too narrow, so it needn't be nearer the real one than the gap without."], "structure": {"cell": {"a": 7.752, "b": 13.426, "c": 8.488, "beta": 107.72}, "sites": [["K", "2a", 0, 0, 0], ["K", "4g", 0, 0.3336, 0], ["Y", "4h", 0, 0.1667, 0.5], ["Sb", "2d", 0, 0.5, 0.5], ["Te", "4i", 0.2383, 0, 0.7099], ["Te", "8j", 0.2359, 0.3341, 0.7101]], "relaxed_in": "r²SCAN+rVV10", "starting_structure": "a calculated one from the Alexandria database"}, "values": {"sites": {"K1": {"Vzz_1e21_V_per_m2": -0.97, "asymmetry": 0.34, "isotope": "39K", "quadrupole_coupling_size_MHz": 1.42, "highest_NQR_line_MHz": 0.724}, "K2": {"Vzz_1e21_V_per_m2": -0.92, "asymmetry": 0.12, "isotope": "39K", "quadrupole_coupling_size_MHz": 1.34, "highest_NQR_line_MHz": 0.674}, "Y": {"Vzz_1e21_V_per_m2": 0.8, "asymmetry": 0.02}, "Sb": {"Vzz_1e21_V_per_m2": -3.1, "asymmetry": 0.01, "Vzz_axis": "at 56° to its shortest bond (to Te)", "isotope": "121Sb", "quadrupole_coupling_size_MHz": 40.7, "highest_NQR_line_MHz": 12.2}, "Te1": {"Vzz_1e21_V_per_m2": 22.3, "asymmetry": 0.07}, "Te2": {"Vzz_1e21_V_per_m2": 22.3, "asymmetry": 0.06}}}, "ground_state": {"method": "r²SCAN+rVV10", "program": "dft", "energy_above_hull_meV_per_atom": 1, "magnetic_order": "none"}, "notes_on_the_results": {"notes": ["By Löwdin's projections, Sb's p orbital along the axis of Vzz holds 0.88 electrons, and the two across it 0.84 each on average. These counts move charge from anions to cations, so they compare only between sites with like neighbours, and to about 0.03 electron. In our tests an imbalance of under 0.2 electron followed the gradient poorly."]}, "run_times": {"this_property": ["r²SCAN+rVV10 single point with electric field gradients (12 atoms, 100 k-points): 17 s on 16 vCPUs (Intel Xeon).", "r²SCAN+rVV10 single point (12 atoms, 100 k-points): 23 s on 16 vCPUs (Intel Xeon).", "Together these used 11 vCPU-minutes."]}}